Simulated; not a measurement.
{"formula": "Fe2MnSi", "space_group": "Fm-3m", "property": "plasma frequency and Fermi velocity", "method": {"name": "r²SCAN", "program": "The DFT code and BoltzTraP2 26.3.1", "known_error": "In our tests on 28 metals, its plasma frequencies missed the measured ones by 13% in the median and were mostly too high, most of all in the magnets Fe and FeSn, at 1.7 and 2.6 times the measured."}, "notes": ["BoltzTraP2 interpolated the bands from 266 irreducible k-points. The sums over the Fermi surface are at 300 K, without spin–orbit coupling, averaged over magnetic domains. The plasma frequency is Drude's, unscreened. All electrons are taken to have one mean free path λ, which isn't calculated. Correlations that make electrons heavier are left out.", "These are the figures of the magnetic order that is given, and can change much with that order.", "The remaining notes are on the crystal's structure and ground state.", "A real form can lie above another if it is made at high pressure or temperature. DFT can also misrank two forms, as r²SCAN puts rutile above anatase, and hcp Co above bcc.", "r²SCAN puts the magnetic metals Cr, Fe and Co too low in energy beside many of their compounds, so one that has been made can seem unstable, most of all where that element is among its competing phases.", "r²SCAN can give a metal moments that are too large, or that the real one lacks, and can choose the wrong order."], "caution": "The crystal's structure or ground state is in some doubt; see the notes after the results.", "structure": {"cell": {"a": 5.57}, "sites": [["Fe", "8c", 0.25, 0.25, 0.25], ["Mn", "4a", 0, 0, 0], ["Si", "4b", 0.5, 0.5, 0.5]], "relaxed_in": "r²SCAN", "starting_structure": "a calculated one from the Materials Project"}, "values": {"plasma_frequency_eV": 3.09, "rms_fermi_velocity_1e5_m_per_s": 2.53, "resistivity_times_mean_free_path_1e-16_ohm_m2": 14.3}, "ground_state": {"method": "r²SCAN", "program": "dft", "energy_above_hull_meV_per_atom": 84, "magnetic_order": "antiferromagnetic"}, "notes_on_the_results": {"notes": ["The remaining notes are on the crystal's structure and ground state.", "Another structure of this formula, one built by analogy with a form of Fe₂CoSi, in space group F-43m, lies 6 meV per atom below the crystal.", "In its magnetic order, a distortion strains the crystal by up to 0.4% and shifts atoms by up to 0.03 Å, which is averaged out in the structure that is given."]}, "run_times": {"this_property": ["r²SCAN single point with band energies, 3 runs (8 atoms, 2,916 k-points, spin-polarised): from 21 s (bands at 266 k-points) to 29 s (bands at 320 k-points) on 16 vCPUs, summing to 75 s.", "BoltzTraP2, band interpolation and Boltzmann transport, 2 runs (8 atoms, 12 bands): 7 s (266 irreducible k-points) and 8 s (98 irreducible k-points) on 4 vCPUs (Intel Xeon).", "Together these used 21 vCPU-minutes."]}}